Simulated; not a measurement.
{"material": "amorphous SiO₂/largely crystalline HfO₂ with an oxide layer of 50% Ba and 50% Sc", "family": "dipole layers between amorphous silica and largely crystalline hafnia", "design": {"dopant": "Sc", "codopant": "Ba", "share": 50}, "added_cations_1e14_per_cm2": {"Ba": 3.63, "Sc": 3.63}, "method": "Learned potentials made this structure. NEP89 quenched the two films, and PET-MAD relaxed them, and then, with every mass set to 25 u, melted the middle of the stack at 5000 K, held it at 3200 K for 4.5 ps, cooled it to 1400 K in 9 ps and then to 100 K, and relaxed it. r²SCAN at 500 eV (PAW, Γ point, dipole correction) then relaxed it for up to 12 steps, towards 0.12 eV/Å. Atoms tagged 0 stayed where the potentials put them, and those tagged 2 moved as one body. The undoped stacks' and crystalline oxides' values were calculated beforehand in the DFT code, with the same PAW files. A threshold shift is the vacuum step of a blank, which is the same stack with a layer of HfO₂, less this stack's.", "check_against_measurements": "This method missed its check: for six elements, differences between mean shifts were 0.32 V off, where 0.25 was allowed and predicting no change gives 0.44. That supports a large change's direction, and not its size. The other quantities are unchecked. No measured shift was compared for Ba. Measured with Sc alone, in other stacks: −0.05 V for a whole film of its oxide, with fixed charge taken out (Adachi et al., ECS Transactions 11(4), 157, 2007).", "limits": "There is no silicon channel, gate metal or fixed charge, and the layer was put at the interface by hand. The potentials have no explicit long-range electrostatics. PET-MAD's energies favour large dipoles more than r²SCAN's do, so it probably exaggerates differences between layers. The slab's free faces can set its gap. The melt's height is fixed by an assumed volume for each oxide, which the added thickness mostly repeats.", "note": "This is one small glass. Its step scatters from glass to glass by 0.6 to 1.2 V, depending on the layer, so only the mean of many is a prediction. A state's shares are as the DFT code divides it among the atoms, and another division would give other shares.", "zero_of_the_shifts": "The blank only adds HfO₂ to HfO₂, which should shift nothing, yet its vacuum step lies 0.26 ± 0.05 V from that of the stack with no layer, for an unknown cause. So the zero of these shifts is unsure by about that much, and those from the blank were mostly more negative than the measured ones.", "threshold_shift_of_all_cells_V": {"mean": -0.88, "standard_error": 0.081, "cells": 128, "mean_from_the_stack_with_no_layer": -0.615}, "r2SCAN": {"vacuum_step_hafnia_less_silica_eV": 0.056, "slab_gap_eV": 4.021, "highest_filled_state_shares": {"Si": 0.0, "O": 0.94, "Hf": 0.03, "Sc": 0.0, "Ba": 0.03}, "lowest_empty_state_shares": {"Si": 0.28, "O": 0.68, "Hf": 0.0, "Sc": 0.01, "Ba": 0.03}, "threshold_shift_V": -1.584, "largest_force_left_eV_per_angstrom": 0.056, "dopants": {"Ba": {"effective_coordination_number": 5.6, "oxygen_bond_angstrom": 2.753, "share_of_its_oxygens_on_Si": 0.5, "share_of_its_oxygens_on_Hf": 0.44}, "Sc": {"effective_coordination_number": 4.79, "oxygen_bond_angstrom": 2.076, "share_of_its_oxygens_on_Si": 0.65, "share_of_its_oxygens_on_Hf": 0.41}}, "Si_O_Si_bridges": 41, "oxygens_on_one_Si": 14, "O_O_bonds": 0}, "structure_from_the_learned_potentials": {"cell_angstrom": [10.5, 10.5, 29.0], "elements": "Si O O O O O O O O O Si O Si O O Si Si Si O O O O Si O O O O O Si O O Si O O O Si Si O O O O O O O O Si O Si O O Si Si Si O Si Si Si Si O O Si O O Si O O O Si O O Si O O O Hf Hf Hf O O Hf Hf O O O O Hf O O O Hf O O Hf O O O Hf O O Hf Hf Hf O Hf O O O O Hf O Hf O O O Hf Hf O O O O Hf O Hf O Hf O O O O Hf O O O O O O O Hf O O O O Hf Hf Sc O Ba O O Ba O Ba Ba Sc Sc O O O O Sc O O", "tags": "101111111000101100001001001001001111110001001000101111111000110011000111211211111111222211121212121221211221222221112122212122121222112111211222111111111111111111", "positions_angstrom": [[4.954, 5.56, 11.595], [1.604, 3.578, 8.462], [8.846, 1.88, 9.256], [2.663, 2.502, 13.288], [8.395, 3.973, 10.852], [8.375, 9.939, 9.922], [8.768, 1.361, 11.748], [3.87, 6.047, 10.492], [5.034, 9.175, 10.632], [5.848, 6.997, 8.825], [1.526, 3.075, 6.929], [8.261, 9.441, 5.198], [9.179, 2.592, 10.661], [1.726, 1.472, 6.863], [7.962, 6.392, 12.274], [0.653, 8.425, 11.578], [8.939, 3.014, 5.844], [4.393, 4.19, 6.871], [9.164, 0.213, 7.321], [5.529, 4.785, 5.812], [2.775, 2.77, 10.68], [5.599, 0.946, 6.026], [9.341, 0.075, 5.703], [9.999, 9.495, 12.174], [7.541, 5.536, 7.382], [2.897, 3.779, 6.265], [5.173, 2.054, 14.262], [0.413, 10.182, 5.441], [8.28, 0.438, 8.641], [10.013, 4.534, 12.97], [4.138, 5.215, 8.104], [7.196, 8.347, 5.83], [0.244, 6.856, 11.64], [6.253, 5.087, 10.767], [0.982, 1.055, 9.348], [2.886, 3.594, 12.115], [1.412, 9.987, 9.215], [2.969, 8.113, 15.74], [1.435, 9.415, 7.681], [3.192, 10.084, 5.793], [8.231, 4.339, 5.14], [0.241, 2.98, 10.768], [5.116, 2.912, 7.567], [6.744, 0.899, 8.356], [8.253, 6.474, 9.647], [7.1, 5.345, 5.822], [7.702, 2.66, 6.867], [7.386, 6.855, 8.326], [2.851, 10.092, 9.916], [7.171, 6.848, 5.142], [1.439, 2.57, 9.761], [4.334, 6.494, 9.017], [3.771, 1.386, 13.961], [4.419, 4.129, 12.208], [4.094, 9.24, 9.336], [7.818, 5.528, 10.941], [8.635, 10.165, 11.553], [1.708, 10.411, 6.425], [7.702, 8.119, 7.359], [9.097, 1.572, 5.052], [4.59, 8.2, 15.692], [4.793, 9.561, 16.6], [4.488, 10.1, 8.022], [6.295, 1.896, 7.164], [0.567, 8.888, 10.014], [2.045, 8.629, 12.329], [5.653, 8.899, 5.848], [4.717, 10.113, 6.413], [10.487, 3.394, 6.355], [1.96, 4.891, 12.179], [0.628, 5.669, 12.688], [3.494, 7.839, 8.733], [4.715, 5.99, 23.948], [0.994, 5.947, 20.247], [7.249, 6.403, 16.569], [6.153, 9.493, 22.421], [10.147, 2.531, 17.535], [5.117, 8.59, 14.206], [1.543, 2.531, 20.293], [7.862, 0.681, 19.832], [2.167, 7.647, 19.79], [0.179, 3.272, 15.632], [1.143, 1.038, 17.561], [7.808, 4.818, 15.47], [2.273, 5.992, 23.896], [0.903, 2.492, 22.416], [9.965, 9.491, 23.948], [5.039, 0.742, 22.13], [3.465, 6.055, 20.176], [10.203, 5.824, 18.524], [8.758, 9.366, 19.544], [10.288, 7.742, 22.133], [4.838, 6.133, 18.687], [5.04, 7.74, 22.134], [3.287, 0.128, 18.712], [10.289, 4.242, 22.132], [1.496, 0.722, 19.518], [2.273, 2.492, 23.889], [8.592, 7.097, 17.934], [8.819, 4.24, 23.525], [6.156, 2.491, 22.426], [7.512, 4.406, 19.74], [9.965, 5.991, 23.947], [7.718, 7.729, 19.789], [3.885, 4.356, 18.405], [5.039, 4.24, 22.133], [2.314, 0.739, 21.934], [8.924, 4.019, 18.338], [0.904, 5.992, 22.422], [2.273, 9.495, 23.894], [3.567, 4.239, 23.522], [7.524, 2.494, 23.904], [7.567, 4.237, 21.941], [6.27, 9.515, 20.348], [2.373, 4.336, 19.699], [9.748, 4.817, 14.957], [7.566, 0.747, 21.941], [6.209, 6.005, 20.282], [7.566, 7.741, 21.94], [4.714, 9.49, 23.945], [3.567, 0.74, 23.519], [9.68, 1.385, 19.264], [6.153, 5.99, 22.424], [5.18, 6.817, 12.551], [3.568, 7.74, 23.523], [7.524, 9.495, 23.894], [3.802, 8.009, 18.704], [2.317, 4.243, 21.935], [6.302, 7.879, 18.318], [8.818, 7.741, 23.524], [9.967, 2.49, 23.945], [10.288, 0.741, 22.13], [1.155, 9.401, 20.277], [8.838, 1.593, 16.408], [4.714, 2.489, 23.948], [1.117, 7.367, 18.083], [7.68, 7.726, 15.13], [5.138, 9.644, 18.614], [7.524, 5.992, 23.896], [0.677, 9.367, 15.87], [6.837, 2.539, 20.182], [2.316, 7.741, 21.939], [0.904, 9.492, 22.42], [8.819, 0.741, 23.524], [4.011, 8.796, 12.442], [0.771, 6.298, 14.185], [6.361, 2.635, 16.478], [2.854, 0.803, 15.159], [6.658, 0.494, 18.214], [0.357, 1.117, 14.224], [10.208, 6.02, 16.444], [8.736, 9.59, 16.818], [5.732, 1.426, 11.429], [6.94, 7.792, 13.296], [2.49, 10.112, 16.636], [5.191, 6.793, 16.311], [3.969, 0.283, 12.767], [8.831, 5.97, 20.11], [7.394, 9.654, 12.411], [1.103, 7.443, 15.925], [0.976, 4.22, 18.253], [6.488, 4.996, 17.996]]}, "structure_after_r2SCAN": {"cell_angstrom": [10.5, 10.5, 29.0], "elements": "Si O O O O O O O O O Si O Si O O Si Si Si O O O O Si O O O O O Si O O Si O O O Si Si O O O O O O O O Si O Si O O Si Si Si O Si Si Si Si O O Si O O Si O O O Si O O Si O O O Hf Hf Hf O O Hf Hf O O O O Hf O O O Hf O O Hf O O O Hf O O Hf Hf Hf O Hf O O O O Hf O Hf O O O Hf Hf O O O O Hf O Hf O Hf O O O O Hf O O O O O O O Hf O O O O Hf Hf Sc O Ba O O Ba O Ba Ba Sc Sc O O O O Sc O O", "tags": "101111111000101100001001001001001111110001001000101111111000110011000111211211111111222211121212121221211221222221112122212122121222112111211222111111111111111111", "positions_angstrom": [[4.882, 5.592, 11.617], [1.604, 3.578, 8.462], [8.848, 1.883, 9.236], [2.522, 2.574, 13.312], [8.32, 3.981, 10.842], [8.362, 9.934, 9.912], [8.748, 1.374, 11.728], [3.834, 6.071, 10.476], [5.002, 9.144, 10.644], [5.848, 6.997, 8.825], [1.526, 3.075, 6.929], [8.261, 9.441, 5.198], [9.132, 2.615, 10.641], [1.726, 1.472, 6.863], [7.876, 6.424, 12.3], [0.544, 8.387, 11.542], [8.939, 3.014, 5.844], [4.393, 4.19, 6.871], [9.164, 0.213, 7.321], [5.529, 4.785, 5.812], [2.719, 2.821, 10.71], [5.599, 0.946, 6.026], [9.341, 0.075, 5.703], [9.915, 9.465, 12.152], [7.541, 5.536, 7.382], [2.897, 3.779, 6.265], [5.013, 1.999, 14.228], [0.413, 10.182, 5.441], [8.28, 0.438, 8.641], [9.905, 4.509, 12.959], [4.138, 5.215, 8.104], [7.196, 8.347, 5.83], [0.099, 6.826, 11.582], [6.189, 5.107, 10.805], [0.987, 1.059, 9.363], [2.789, 3.654, 12.142], [1.39, 9.98, 9.221], [2.757, 8.159, 15.64], [1.435, 9.415, 7.681], [3.192, 10.084, 5.793], [8.231, 4.339, 5.14], [0.187, 3.022, 10.727], [5.116, 2.912, 7.567], [6.744, 0.899, 8.356], [8.221, 6.472, 9.663], [7.1, 5.345, 5.822], [7.702, 2.66, 6.867], [7.386, 6.855, 8.326], [2.825, 10.049, 9.924], [7.171, 6.848, 5.142], [1.412, 2.587, 9.77], [4.328, 6.503, 9.008], [3.562, 1.393, 13.954], [4.324, 4.187, 12.258], [4.089, 9.236, 9.336], [7.755, 5.548, 10.969], [8.583, 10.179, 11.539], [1.708, 10.411, 6.425], [7.702, 8.119, 7.359], [9.097, 1.572, 5.052], [4.374, 8.279, 15.627], [4.524, 9.628, 16.558], [4.488, 10.1, 8.022], [6.295, 1.896, 7.164], [0.509, 8.886, 9.985], [1.94, 8.537, 12.285], [5.653, 8.899, 5.848], [4.717, 10.113, 6.413], [10.487, 3.394, 6.355], [1.863, 4.952, 12.192], [0.488, 5.675, 12.675], [3.502, 7.845, 8.689], [4.433, 6.065, 23.926], [0.724, 6.03, 20.212], [7.022, 6.476, 16.548], [5.872, 9.568, 22.4], [9.914, 2.611, 17.568], [4.966, 8.684, 14.166], [1.251, 2.613, 20.254], [7.565, 0.761, 19.826], [1.906, 7.723, 19.763], [-0.052, 3.392, 15.659], [0.899, 1.078, 17.589], [7.581, 4.889, 15.434], [1.991, 6.067, 23.875], [0.622, 2.567, 22.394], [9.684, 9.567, 23.926], [4.757, 0.818, 22.108], [3.199, 6.144, 20.159], [9.938, 5.902, 18.495], [8.476, 9.434, 19.584], [10.006, 7.817, 22.112], [4.565, 6.206, 18.668], [4.758, 7.816, 22.113], [3.1, 0.21, 18.713], [10.007, 4.318, 22.11], [1.356, 0.784, 19.531], [1.991, 2.568, 23.868], [8.334, 7.183, 17.93], [8.538, 4.316, 23.503], [5.875, 2.567, 22.404], [7.24, 4.482, 19.714], [9.684, 6.067, 23.926], [7.447, 7.793, 19.784], [3.602, 4.44, 18.393], [4.757, 4.316, 22.112], [2.033, 0.815, 21.912], [8.651, 4.093, 18.305], [0.623, 6.068, 22.4], [1.992, 9.571, 23.873], [3.285, 4.315, 23.5], [7.242, 2.57, 23.882], [7.285, 4.313, 21.919], [5.977, 9.589, 20.322], [2.096, 4.42, 19.688], [9.524, 4.901, 14.93], [7.285, 0.822, 21.919], [5.935, 6.075, 20.257], [7.284, 7.817, 21.918], [4.432, 9.566, 23.924], [3.285, 0.815, 23.498], [9.323, 1.479, 19.22], [5.872, 6.066, 22.402], [5.086, 6.846, 12.573], [3.286, 7.815, 23.501], [7.242, 9.57, 23.873], [3.524, 8.084, 18.647], [2.035, 4.319, 21.914], [6.04, 7.937, 18.291], [8.537, 7.816, 23.502], [9.686, 2.566, 23.923], [10.006, 0.816, 22.108], [0.911, 9.479, 20.241], [8.659, 1.672, 16.354], [4.433, 2.564, 23.926], [0.858, 7.446, 18.048], [7.514, 7.813, 15.13], [4.92, 9.696, 18.566], [7.242, 6.068, 23.875], [0.489, 9.436, 15.847], [6.54, 2.618, 20.146], [2.035, 7.817, 21.918], [0.622, 9.567, 22.398], [8.538, 0.816, 23.502], [3.879, 8.827, 12.405], [0.569, 6.356, 14.149], [6.193, 2.705, 16.484], [2.634, 0.864, 15.157], [6.424, 0.548, 18.165], [0.119, 1.253, 14.31], [9.941, 6.123, 16.405], [8.623, 9.678, 16.916], [5.733, 1.501, 11.71], [6.816, 7.855, 13.306], [2.272, 10.152, 16.637], [4.993, 6.883, 16.23], [3.741, 0.311, 12.744], [8.564, 6.036, 20.089], [7.319, 9.732, 12.4], [0.883, 7.504, 15.89], [0.713, 4.302, 18.228], [6.226, 5.078, 17.966]]}, "run_times": ["melt and quench of 2 cells with the learned potential PET-MAD, 64 runs (162 atoms): 1,989 to 7,762 s each on 4 vCPUs (AMD EPYC, Intel Xeon).", "r²SCAN relaxation, 128 runs (162 atoms): 109 to 644 s each on 16 vCPUs (AMD EPYC, Intel Xeon).", "HSE06 single point, 4 runs (162 atoms): 524 to 730 s each on 16 vCPUs (AMD EPYC)."]}